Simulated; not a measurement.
{"formula": "Ga3AlP4", "space_group": "I-42m", "property": "Bader charges", "method": {"name": "r²SCAN, with Bader's analysis of the density", "program": "our DFT code", "known_error": "In our tests on over 100 crystals, our DFT code's and VASP's mean charges of an element differed by 0.01 e in the median, and by about 0.3 e at most, in perchlorates, where our DFT code's match a calculation with all the electrons."}, "notes": ["A Bader charge is not an oxidation state: in a salt it's usually smaller, and in an alloy it also counts how the atoms share the space.", "Our own script averages the atoms' charges, and gives any maximum of the density on a bond between two like atoms of a non-metal or metalloid to those atoms.", "The remaining notes are on the crystal's structure and ground state.", "The gap in r²SCAN is typically 20 to 30% too narrow, by our tests."], "structure": {"cell": {"a": 5.459, "c": 10.918}, "sites": [["Ga", "2a", 0, 0, 0], ["Ga", "4d", 0, 0.5, 0.25], ["Al", "2b", 0, 0, 0.5], ["P", "8i", 0.2503, 0.2503, 0.375]], "relaxed_in": "r²SCAN", "starting_structure": "a calculated one from the Alexandria database"}, "values": {"mean_charges_e": {"Ga": 0.91, "Al": 2.19, "P": -1.23}, "mean_basin_volumes_Å3": {"Ga": 14.8, "Al": 6.3, "P": 28.0}}, "ground_state": {"method": "r²SCAN", "program": "our DFT code", "energy_above_hull_meV_per_atom": 3, "magnetic_order": "none"}, "run_times": {"this_property": ["Our DFT code, r²SCAN single point with Bader charges (8 atoms, 245 k-points): 14 s on 4 vCPUs (Intel Xeon)."]}}